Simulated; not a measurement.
{"material": "HfO2 with Si on 6.25% of the cation sites, as a (111) film at +3% biaxial strain", "wanted": "its permittivity, stiffness and piezoelectric constants", "series": ["Fluorite oxides with 2 Si on cation sites, in a cell of 32 formula units, as a (111) film at +3% strain: the host changes", "HfO2 with 2 Si on cation sites, in a cell of 32 formula units, as a (111) film: the strain changes", "HfO2 with 2 X on cation sites, in a cell of 32 formula units, as a (111) film at +3% strain: the element X changes"], "method": "Plane-wave PAW DFT in our DFT code, at 0 K, in a neutral periodic cell of 32 formula units, Hf30Si2O64, with a smooth cutoff centred at 570 eV (510 in HSE06). Structures were searched with the learned potential PET-MAD, and relaxed on the forces of r²SCAN+rVV10. The cations are in one fixed quasi-random arrangement. The search for the tetragonal phase leans against forms in which Hf and Zr lose their eighth bond, so such a form can lie lower. The film is a bulk cell with no surfaces, whose plane is held at this strain from the same composition's stress-free polar phase (positive is tensile). It can stretch and shear out of that plane. The other phases are clamped to that plane, each in the lowest of the orientations that fit it best. One that wasn't found may last in an orientation that fits less well. Values in r²SCAN, PBEsol and LDA are each relaxed again in that functional, on its own lattice. Gaps are between the last filled and the first empty level on four k-points that include Γ, after a search for lower electronic states, and HSE06's are on the r²SCAN+rVV10 structures. Optical permittivities and Born charges are by perturbation theory, on k-points that our DFT code refines. The ions' harmonic response, the stiffness and the Berry phases are by finite differences on the k-point (¼, ¼, ¼).", "definitions": "Permittivities are relative and at fixed strain, stiffnesses are at fixed field, and piezoelectric constants are the proper ones. All are those of one domain, with no part from moving walls, hopping defects or a change of phase. Axes 1, 2 and 3 are x, y and z, which lie along or near each cell's a, b and c. In the polar phase a is the long axis, and c points along the polarisation as counted from the fluorite structure. The tetragonal phase has a cell like the fluorite's, and its fourfold axis is that of its largest shift, which is usually a. d33f is along the normal of the film, with the plane across it clamped. A mean is a third of the trace. Stiffnesses are the slopes of the stress in the strained state, and C13 is that of σ3. The effective polar frequency is that at which one vibration with all the Born charges' strength would give the ions' part of the permittivity. The shifts are means along axis 3, for a field or a strain along it, and linearity is tested only there. Coordinations are Hoppe's effective ones.", "known_errors": ["Mean errors of r²SCAN+rVV10 against measurements at room temperature, with marks that were set beforehand: monoclinic and polar fluorites' static permittivity, 17% on 4 values (mark 25%); bulk yttria-stabilised zirconia's static permittivity, 21% on 4 values (mark 20%) and 44% on 1 change with doping, which misses; doped tetragonal and cubic films' static permittivity, 41% on 6 values (mark 25%), which misses; yttria-stabilised zirconia's optical permittivity, 9% on 1 value (mark 10%).", "For HfO2 and its alloys alone, the sizes were off by these amounts: static permittivity −31 to +145% (8 values).", "For ZrO2 and its alloys alone, the sizes were off by these amounts: static permittivity −11 to +27% (6 values); optical permittivity +9% (1 value).", "Laboratories differ by up to about half on these permittivities. Stiffnesses, piezoelectric constants, strained films and uncompensated vacancies weren't checked against measurements.", "Against denser k-meshes, in one or two doped cells, the semilocal permittivities, stiffnesses and e33 moved by 0.2% at most, and the shears' e by under 2%, but the one k-point splits tetragonal HfO2's two equal principal values by up to 6%.", "In 16 polar cells VASP, along our DFT code's patterns of shifts, differed on average by 2.9% in the ions' part of ε33, 3.7% in e33 and 0.6% in C33.", "In 3 doped hafnias, the standard deviation between two or three quasi-random arrangements was 0 to 2% in the monoclinic phase's mean static permittivity, 1 to 5% in the polar one's, 18 to 39% in the tetragonal one's and 7 to 43% in e33.", "In 5 doped zirconias, the standard deviation between two or three quasi-random arrangements was 0 to 1% in the monoclinic phase's mean static permittivity, 1 to 10% in the polar one's, 2 to 7% in the tetragonal one's and 3 to 32% in e33."], "doubts": ["Some of these results are doubtful; see the notes after them."], "phases": {"polar orthorhombic (Pca2₁)": {"not_found": "It distorted past our own limits for counting it as that phase, or changed its variant. It ended 0.34 Å rms from the pure polar phase, with 6 atoms over 0.7 Å from its sites, and 43% of the way to the monoclinic phase."}, "tetragonal (P4₂/nmc)": {"orientation": "It has its fourfold axis at about 55° to the film's normal.", "mean_static_permittivity": {"r²SCAN+rVV10": 25.8, "r²SCAN": 26.6, "PBEsol": 27.4, "LDA": 26.2}, "static_permittivity_normal_to_the_film": {"r²SCAN+rVV10": 22.1, "r²SCAN": 22.5, "PBEsol": 23.2, "LDA": 22.1}, "static_permittivity's_principal_values": {"r²SCAN+rVV10": [19.6, 24.9, 33.0], "r²SCAN": [19.9, 25.3, 34.7], "PBEsol": [20.7, 26.3, 35.0], "LDA": [20.0, 25.5, 33.3]}, "mean_optical_permittivity": {"r²SCAN+rVV10": 4.59, "r²SCAN": 4.57, "PBEsol": 4.98, "LDA": 5.0}, "gap_eV": {"r²SCAN+rVV10": 4.93, "r²SCAN": 4.95, "PBEsol": 4.37, "LDA": 4.34, "HSE06": 6.13}, "lattice_constants_A": {"r²SCAN+rVV10": [5.215, 5.043, 5.136], "r²SCAN": [5.235, 5.055, 5.149], "PBEsol": [5.205, 5.041, 5.138], "LDA": [5.149, 5.0, 5.097]}, "share_of_Hf_and_Zr_with_eight_bonds_of_those_that_vacancies_allow": {"r²SCAN+rVV10": 0.27, "r²SCAN": 0.27, "PBEsol": 0.27, "LDA": 0.27}, "what_explains_them_in_r²SCAN+rVV10": {"angles_deg": [91.4, 92.8, 93.5], "volume_per_cation_site_A3": 33.65, "density_g_per_cm3": 9.924, "by_element": {"Si": {"coordination": 4.0, "bond_A": 1.664, "bader_charge_e": 3.31, "mean_born_charge_e": 3.79, "shift_against_O_pm_per_MV_per_cm": 0.27}, "Hf": {"coordination": 6.4, "bond_A": 2.125, "bader_charge_e": 2.74, "mean_born_charge_e": 5.16, "shift_against_O_pm_per_MV_per_cm": 1.0}, "O": {"coordination": 3.0, "bond_A": 2.067, "bader_charge_e": -1.39, "mean_born_charge_e": -2.54}}, "mean_stress_in_the_plane_GPa": 4.0, "anions'_mean_tetragonal_shift_along_a_b_c_A": [0.34, 0.0, 0.08], "effective_polar_frequency_per_cm": 268, "ions'_part_of_the_permittivity_33": {"linear": 22.9, "between fields of ±1 MV/cm": 23.0}}}, "monoclinic (P2₁/c)": {"orientation": "It has its long axis (when stress-free) at about 55° to the film's normal, its twofold axis at about 55° to the film's normal and the normal within its obtuse angle.", "mean_static_permittivity": {"r²SCAN+rVV10": 18.6, "r²SCAN": 19.5, "PBEsol": 19.5, "LDA": 18.5}, "static_permittivity_normal_to_the_film": {"r²SCAN+rVV10": 18.7, "r²SCAN": 18.8, "PBEsol": 19.6, "LDA": 18.7}, "static_permittivity's_principal_values": {"r²SCAN+rVV10": [15.4, 19.8, 20.8], "r²SCAN": [16.1, 20.8, 21.6], "PBEsol": [15.8, 20.7, 22.0], "LDA": [15.1, 19.7, 20.8]}, "mean_optical_permittivity": {"r²SCAN+rVV10": 4.6, "r²SCAN": 4.56, "PBEsol": 4.99, "LDA": 5.02}, "gap_eV": {"r²SCAN+rVV10": 4.5, "r²SCAN": 4.55, "PBEsol": 3.9, "LDA": 3.87, "HSE06": 5.64}, "lattice_constants_A": {"r²SCAN+rVV10": [5.164, 5.25, 4.958], "r²SCAN": [5.195, 5.255, 4.976], "PBEsol": [5.162, 5.253, 4.953], "LDA": [5.102, 5.219, 4.906]}, "what_explains_them_in_r²SCAN+rVV10": {"angles_deg": [91.0, 95.5, 91.7], "volume_per_cation_site_A3": 33.43, "density_g_per_cm3": 9.989, "by_element": {"Si": {"coordination": 5.2, "bond_A": 1.794, "bader_charge_e": 3.28, "mean_born_charge_e": 4.23, "shift_against_O_pm_per_MV_per_cm": 0.47}, "Hf": {"coordination": 6.6, "bond_A": 2.121, "bader_charge_e": 2.72, "mean_born_charge_e": 5.13, "shift_against_O_pm_per_MV_per_cm": 0.59}, "O": {"coordination": 3.2, "bond_A": 2.083, "bader_charge_e": -1.38, "mean_born_charge_e": -2.54}}, "mean_stress_in_the_plane_GPa": 0.3, "effective_polar_frequency_per_cm": 335, "ions'_part_of_the_permittivity_33": {"linear": 15.4, "between fields of ±1 MV/cm": 15.4}}}}, "changes": {"from": "HfO2 with Si on 6.25% of the cation sites, as a (111) film at 0% biaxial strain", "the tetragonal phase's static permittivity normal to the film, with its fourfold axis at about 55° to the film's normal": {"r²SCAN+rVV10": -78.5, "r²SCAN": -18.4, "PBEsol": -33.2, "LDA": -27.1, "methods_agree_on_the_sign": "yes", "note": "In at least one method the other case's tetragonal cell is far from its pure phase."}}, "r²SCAN+rVV10_structure_of_the_tetragonal_phase": {"cell_A": [[10.428, -0.199, -0.074], [-0.428, 10.076, -0.074], [-0.428, -0.199, 10.26]], "fractional_positions": {"Si": "0.0032 0.9990 0.0165; 0.2435 0.5018 0.2323", "Hf": "0.0246 0.0093 0.5060; 0.0088 0.2569 0.2425; 0.9891 0.2517 0.7339; 0.9931 0.5066 0.0159; 0.0008 0.5221 0.4973; 0.9806 0.7801 0.2704; 0.9880 0.7610 0.7746; 0.2536 0.9942 0.2329; 0.2459 0.9787 0.7515; 0.2379 0.2438 0.0063; 0.2577 0.2491 0.5149; 0.2221 0.4915 0.7428; 0.2661 0.7207 0.9784; 0.2587 0.7398 0.4742; 0.4901 0.0096 0.9920; 0.4856 0.0100 0.4953; 0.4791 0.2660 0.2706; 0.4836 0.2649 0.7740; 0.5225 0.4977 0.0144; 0.5160 0.4964 0.5209; 0.5026 0.7418 0.2501; 0.5100 0.7407 0.7494; 0.7243 0.0031 0.2344; 0.7307 0.0044 0.7279; 0.7676 0.2347 0.9782; 0.7631 0.2359 0.4748; 0.7566 0.4912 0.2567; 0.7611 0.4907 0.7535; 0.7441 0.7590 0.9987; 0.7367 0.7600 0.4994", "O": "0.1655 0.1532 0.1730; 0.0952 0.1693 0.4081; 0.1502 0.1278 0.6509; 0.1022 0.0847 0.9258; 0.0812 0.3476 0.0758; 0.1445 0.4161 0.3230; 0.0965 0.3730 0.5978; 0.1515 0.3314 0.8407; 0.1734 0.5952 0.1183; 0.0863 0.6596 0.3837; 0.1659 0.6217 0.6081; 0.1025 0.6011 0.8766; 0.0733 0.9056 0.1305; 0.1442 0.8997 0.3722; 0.0808 0.8791 0.6407; 0.1604 0.8412 0.8651; 0.4015 0.1373 0.1227; 0.3450 0.1189 0.3798; 0.4031 0.1464 0.6200; 0.3461 0.1207 0.8749; 0.3327 0.3939 0.1590; 0.3955 0.3653 0.4137; 0.3533 0.3890 0.6534; 0.3959 0.3662 0.9167; 0.4216 0.6461 0.0847; 0.3313 0.6158 0.3233; 0.4151 0.6524 0.5804; 0.3541 0.6236 0.8339; 0.3288 0.8882 0.0889; 0.3935 0.8674 0.3524; 0.3285 0.9005 0.5919; 0.4068 0.8753 0.8483; 0.6559 0.1167 0.0892; 0.5936 0.1241 0.3468; 0.6489 0.1166 0.5876; 0.5973 0.1208 0.8478; 0.5908 0.3841 0.1596; 0.6494 0.3800 0.4010; 0.5978 0.3842 0.6612; 0.6531 0.3767 0.9020; 0.6660 0.6254 0.1336; 0.5907 0.6255 0.3819; 0.6616 0.6259 0.6348; 0.6043 0.6243 0.8810; 0.5807 0.8754 0.1152; 0.6424 0.8765 0.3678; 0.5851 0.8749 0.6140; 0.6560 0.8753 0.8669; 0.9140 0.1068 0.0898; 0.8508 0.1345 0.3321; 0.8934 0.1118 0.5954; 0.8512 0.1355 0.8351; 0.8452 0.3635 0.1261; 0.9006 0.3801 0.3739; 0.8436 0.3544 0.6288; 0.9017 0.3819 0.8690; 0.9180 0.6126 0.1599; 0.8399 0.6255 0.4005; 0.9182 0.6002 0.6569; 0.8532 0.6334 0.8964; 0.8251 0.8547 0.1641; 0.8926 0.8772 0.4149; 0.8316 0.8484 0.6684; 0.9154 0.8850 0.9255"}}, "notes_on_the_results": {"doubts": ["In every method the tetragonal cell has distorted with the cell's own period, and only 27% of the Hf and Zr that could have eight bonds keep them. That can halve its permittivity."]}, "run_times": ["one phase's search with PET-MAD, and its r²SCAN+rVV10 relaxations in our DFT code, 3 runs (96 atoms): 246 to 544 s each on 4 vCPUs (AMD EPYC).", "one phase's search with PET-MAD, and its r²SCAN+rVV10 relaxations in our DFT code, 3 runs (96 atoms): 341 to 500 s each on 8 vCPUs (AMD EPYC).", "one phase's r²SCAN+rVV10 relaxations in our DFT code as a clamped film, with starts and steps from PET-MAD, 3 runs (96 atoms): 168 to 735 s each on 8 vCPUs (AMD EPYC).", "r²SCAN+rVV10 relaxations and responses to fields and strains, for 2 phases, in our DFT code (96 atoms): 2,252 s on 16 vCPUs (AMD EPYC).", "the phases relaxed again in r²SCAN, in our DFT code, with steps from PET-MAD (96 atoms): 342 s on 8 vCPUs (AMD EPYC).", "r²SCAN relaxations and responses to fields and strains, for 2 phases, in our DFT code (96 atoms): 2,067 s on 16 vCPUs (AMD EPYC).", "the phases relaxed again in PBEsol, in our DFT code, with steps from PET-MAD (96 atoms): 136 s on 8 vCPUs (AMD EPYC).", "PBEsol relaxations and responses to fields and strains, for 2 phases, in our DFT code (96 atoms): 841 s on 16 vCPUs (AMD EPYC).", "the phases relaxed again in LDA, in our DFT code, with steps from PET-MAD (96 atoms): 269 s on 8 vCPUs (AMD EPYC).", "LDA relaxations and responses to fields and strains, for 2 phases, in our DFT code (96 atoms): 810 s on 16 vCPUs (AMD EPYC).", "HSE06 single points in our DFT code, with a search for lower electronic states (96 atoms): 21 s on one H200."]}